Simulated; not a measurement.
{"formula": "Sr2CaP4", "space_group": "Fdd2", "property": "quasiparticle band gap", "method": {"name": "G₀W₀ from r²SCAN, without phonons or spin–orbit coupling, but for the values that name the coupling", "program": "dft", "known_error": "In our tests on 44 semiconductors without heavy atoms, none an oxide, G₀W₀ from r²SCAN missed the measured band gap by 0.15 eV on average, and was more often too wide."}, "notes": ["For the gap with spin–orbit coupling, each band edge is moved as the coupling moves it in r²SCAN.", "The DFT code gives the quasiparticle levels, and our own scripts extrapolate them in plane waves and k-points and interpolate them onto a denser mesh of k-points.", "Coordinates of k are in the reciprocal axes of the conventional cell."], "values": {"band_gap_eV": 1.73, "gap_type": "indirect", "valence_top_at": "near k = (0, 0, 0.49)", "conduction_bottom_at": "Γ", "least_direct_gap_eV": 1.88, "least_direct_gap_at": "Γ", "numerical_error_eV": 0.05, "quasiparticle_weight_at_valence_top": 0.75, "quasiparticle_weight_at_conduction_bottom": 0.77, "gap_between_the_same_states_in_r²SCAN_eV": 1.1, "gap_between_the_same_states_with_bare_exchange_eV": 6.4, "band_gap_with_spin_orbit_eV": 1.72, "least_direct_gap_with_spin_orbit_eV": 1.88}, "structure": {"cell": {"a": 14.197, "b": 17.255, "c": 5.632}, "sites": [["Sr", "16b", 0.0023, 0.1688, 0], ["Ca", "8a", 0, 0, 0.4885], ["P", "16b", 0.0799, 0.4991, 0.4914], ["P", "16b", 0.0958, 0.1724, 0.5006]], "relaxed_in": "r²SCAN+rVV10", "starting_structure": "a calculated one, made by putting other elements into a structure from the Materials Project or the Crystallography Open Database and relaxing it with the learned potential PET-OMat"}, "ground_state": {"method": "r²SCAN+rVV10", "program": "dft", "energy_above_hull_meV_per_atom": 14, "band_gap_eV": 1.07, "magnetic_order": "none"}, "notes_on_the_results": {"notes": ["G₀W₀ starts from r²SCAN without rVV10, whose gap on this structure is 1.10 eV.", "On 48 k-points, with the screening and the empty bands cut off at 100 eV, G₀W₀'s gap is an unconverged 1.67 eV. Extrapolating the mesh, from 24 and 48 points, changes that by 0.00 eV. Extrapolating the basis, by runs with harder PAW files and cutoffs of up to 260 eV on a coarser mesh, and by a remainder that is fitted to higher cutoffs in small cells, changes it by +0.05 eV. An edge lies between the mesh's points, where the correction is interpolated. The numerical error is about ±0.05 eV, mostly from the basis.", "Spin–orbit coupling changes r²SCAN's gap by under 0.02 eV."]}, "run_times": {"this_property": ["G₀W₀@r²SCAN quasiparticle energies with their ground state, 3 runs (14 atoms): from 59 s (24 k-points, 833 bands, 100 eV screening cutoff) to 3.1 min (48 k-points, 833 bands, 100 eV screening cutoff) on 16 vCPUs (Intel Xeon), summing to 6.6 min.", "G₀W₀@r²SCAN quasiparticle energies with their ground state, 3 runs (14 atoms, 3 k-points): from 26 s (833 bands, 100 eV screening cutoff) to 2.0 min (1,710 bands, 165 eV screening cutoff) on 4 vCPUs (Intel Xeon), summing to 3.4 min.", "r²SCAN+rVV10 single point with band energies, 2 runs (14 atoms, 24 k-points): 18 s (bands at 2 k-points) and 21 s (bands at 9 k-points) on 4 vCPUs (Intel Xeon).", "r²SCAN single point, 2 runs (14 atoms): 10 s (24 k-points) and 30 s (160 k-points) on 4 vCPUs (AMD EPYC).", "r²SCAN single point with band energies (14 atoms, 24 k-points, bands at 45 k-points): 11 s on 16 vCPUs (AMD EPYC).", "r²SCAN single point with band energies (14 atoms, 24 k-points, bands at 11 k-points): 19 s on 4 vCPUs (AMD EPYC).", "r²SCAN+SOC single point with band energies (14 atoms, 24 k-points, with a search for the band edges over many further k-points): 25 s on 16 vCPUs (Intel Xeon).", "r²SCAN single point with band energies (14 atoms, 24 k-points, bands at 2 k-points): 16 s on 4 vCPUs (Intel Xeon).", "Together these used 2.3 vCPU-hours."]}}